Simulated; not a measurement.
{"formula": "Sr2CrBr6", "space_group": "P2_1/c", "property": "effective masses", "method": {"name": "r²SCAN+U+rVV10 without spin–orbit coupling or phonons, as the bare bands' conductivity masses, averaged over each edge's carriers at 300 K", "program": "The DFT code and BoltzTraP2 26.3.1"}, "notes": ["A carrier's mass is the harmonic mean over directions.", "The distance to the next band is the least at one k-point, among the states within 0.1 eV of the edge.", "A density-of-states mass is that of one band with both spins which would hold as many carriers.", "The moments are held in their order, which a real crystal may have lost at 300 K. Another order, even of nearly the same energy, can halve or double a heavy mass.", "These masses can depend strongly on the U, and with the same U two codes differed by a quarter in one of our tests. Real carriers in such a crystal may hop as small polarons, which are left out.", "Coordinates of k are in the reciprocal axes of the conventional cell.", "The remaining notes are on the crystal's structure and ground state.", "In our tests on five chlorides and bromides, the gap in r²SCAN with a U was up to 1.5 eV too narrow.", "r²SCAN+U+rVV10 can choose the wrong magnetic order, or give one to a crystal that really has none."], "caution": "Some of these results are doubtful; see the notes after them.", "values": {"electron_mass_mₑ": 14, "electron_masses_by_direction_mₑ": {"at 6° from c": 8.2, "along b": 21, "at 6° from the normal to the bc plane": 21}, "electron_density_of_states_mass_mₑ": 7.1, "effective_density_of_conduction_states_at_300_K_per_cm3": 4.7e+20, "conduction_bottom_at": "near k = (0.17, 0, 0.17)", "distance_to_the_next_conduction_band_of_its_spin_eV": 0.0, "distance_to_the_conduction_bottom_of_the_other_spin_eV": 1.88, "hole_mass_mₑ": 11, "hole_masses_by_direction_mₑ": {"along b": 5.5, "at 19° from a": 14, "at 19° from the normal to the ab plane": 38}, "hole_density_of_states_mass_mₑ": 5.6, "effective_density_of_valence_states_at_300_K_per_cm3": 3.3e+20, "valence_top_at": "Γ", "distance_to_the_next_valence_band_of_its_spin_eV": 0.0, "distance_to_the_valence_top_of_the_other_spin_eV": 1.73}, "structure": {"cell": {"a": 6.723, "b": 8.091, "c": 11.712, "beta": 124.15}, "sites": [["Sr", "4e", 0.2885, 0.1155, 0.7432], ["Cr", "2a", 0, 0, 0], ["Br", "4e", 0.1354, 0.0262, 0.2497], ["Br", "4e", 0.2256, 0.68, 0.0577], ["Br", "4e", 0.3761, 0.1615, 0.0534]], "relaxed_in": "r²SCAN+U+rVV10 (U = 1 eV on Cr)", "starting_structure": "a calculated one from the Alexandria database"}, "ground_state": {"method": "r²SCAN+U+rVV10", "program": "dft", "energy_above_hull_meV_per_atom": 0, "magnetic_order": "ferromagnetic", "kind_of_order_is_decided_in_this_method": false}, "notes_on_the_results": {"notes": ["The gap of these bands, 1.41 eV, is well under HSE06's, 2.94, but HSE06 can overstate the gaps of such compounds, so either may be the nearer.", "The remaining notes are on the crystal's structure and ground state.", "The magnetic order is undecided, since the lowest states are too close to rank with confidence.", "The gap depends on the order: in r²SCAN+U+rVV10 and on the same k-points, another state, with opposed spins and no net moment, has a gap that is 0.08 eV wider."], "on_the_method": {"known_error": "We have no test on magnets or on bands as narrow as its electrons' and holes', whose masses depend strongly on the functional and the U, and whose real carriers often hop as small polarons."}}, "run_times": {"this_property": ["r²SCAN+U+rVV10 single point with band energies, 6 runs (18 atoms, 80 k-points, spin-polarised): from 25 s (bands at 5 k-points) to 3.0 min (bands at 198 k-points) on 16 vCPUs, summing to 8.6 min.", "BoltzTraP2, band interpolation and Boltzmann transport (18 atoms, 4 bands, 262 irreducible k-points): 6 s on 4 vCPUs (AMD EPYC).", "Together these used 2.3 vCPU-hours."]}}